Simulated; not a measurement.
{"formula": "Sm3IrO7", "space_group": "Pm", "property": "effective masses", "method": {"name": "r²SCAN without spin–orbit coupling or phonons, as the bare bands' conductivity masses, averaged over each edge's carriers at 300 K", "program": "Our DFT code and BoltzTraP2 26.3.1", "known_error": "We have no test on magnets or on bands as narrow as its electrons' and holes', whose masses depend strongly on the functional, and whose real carriers often hop as small polarons."}, "notes": ["A carrier's mass is the harmonic mean over directions.", "The distance to the next band is the least at one k-point, among the states within 0.1 eV of the edge.", "Spin–orbit coupling on its heavy atoms can change the masses markedly.", "Real 4f levels, which are left out, can lie within the gap, and then take the place of a band edge.", "The moments are held in their order, which a real crystal may have lost at 300 K. Another order, even of nearly the same energy, can halve or double a heavy mass.", "Coordinates of k are in the reciprocal axes of the conventional cell.", "The remaining notes are on the crystal's structure and ground state.", "The crystal's structure is within 0.1 Å of space group Amm2.", "Sm is calculated as trivalent, with its 4f electrons held in the core, so their moment and levels are left out. Its PAW file is pslibrary's, regenerated with an added f projector that was set by agreement with VASP.", "Sm's empty 4f level may really lie below the conduction band, and narrow the gap.", "The ground state's values with spin–orbit coupling are our DFT code's without it, plus the changes that VASP finds in r²SCAN, since our DFT code can't add it with our PAW files that hold 4f electrons in the core.", "The magnetic orders were compared without spin–orbit coupling, which is strong on Ir, and can change which is lowest.", "r²SCAN can choose the wrong magnetic order, or give one to a crystal that really has none."], "caution": "Some of these results are doubtful; see the notes after them.", "values": {"electron_mass_mₑ": 4.4, "electron_masses_by_direction_mₑ": {"along b": 1.8, "at 2° from [10−1]": 12, "at 3° from [101]": 24}, "electron_density_of_states_mass_mₑ": 7.0, "effective_density_of_conduction_states_at_300_K_per_cm3": 4.6e+20, "conduction_bottom_at": "zone-boundary point k = (0.5, 0.5, −0.5)", "distance_to_the_next_conduction_band_of_its_spin_eV": 0.19, "hole_mass_mₑ": 6.4, "hole_masses_by_direction_mₑ": {"along b": 4.0, "normal to the bc plane": 7.6, "along c": 12}, "hole_density_of_states_mass_mₑ": 8.2, "effective_density_of_valence_states_at_300_K_per_cm3": 5.9e+20, "valence_top_at": "near k = (0.5, 0.39, −0.08)", "distance_to_the_next_valence_band_of_its_spin_eV": 0.35}, "structure": {"cell": {"a": 6.514, "b": 7.409, "c": 6.598, "beta": 110.17}, "sites": [["Sm", "1a", 0, 0, 0], ["Sm", "1a", 0.4374, 0, 0.5607], ["Sm", "1b", 0.0452, 0.5, 0.1458], ["Sm", "1b", 0.5935, 0.5, 0.6074], ["Sm", "2c", 0.5547, 0.2471, 0.1165], ["Ir", "2c", 0.0136, 0.2517, 0.5728], ["O", "1a", 0.1055, 0, 0.6699], ["O", "1a", 0.3648, 0, 0.1954], ["O", "1a", 0.6261, 0, 0.9198], ["O", "1b", 0.4145, 0.5, 0.239], ["O", "1b", 0.6681, 0.5, 0.9675], ["O", "1b", 0.9176, 0.5, 0.4743], ["O", "2c", 0.0591, 0.291, 0.8787], ["O", "2c", 0.3123, 0.2933, 0.6073], ["O", "2c", 0.7005, 0.2108, 0.5148], ["O", "2c", 0.9462, 0.2124, 0.2545]], "relaxed_in": "r²SCAN", "starting_structure": "a calculated one from the Materials Project"}, "ground_state": {"method": "r²SCAN", "program": "our DFT code", "energy_above_hull_meV_per_atom": 2, "magnetic_order_without_4f_moments": "antiferromagnetic"}, "notes_on_the_results": {"notes": ["HSE06 puts the valence top at zone-boundary point k = (0.5, 0.5, 0), so the holes' masses may differ from these.", "The gap of these bands, 0.34 eV, is well under HSE06's, 1.54, but HSE06 can overstate the gaps of such compounds, so either may be the nearer.", "The real crystal may be a metal, without these band edges.", "The remaining notes are on the crystal's structure and ground state.", "The crystal's relaxation began in space group Cmcm with 22 atoms in the primitive cell, and didn't keep that symmetry.", "The pattern of the opposed spins is in doubt, since the order that was lowest in rougher runs seems to lack a change of structure by which the ground state gained.", "The ground state's band edges weren't searched for again with spin–orbit coupling, so its gap with that may be too wide.", "Without a U, the gap in r²SCAN of a compound with moments on an open d shell can be several times too narrow.", "By the formula's charges, its Ir has four 5d electrons, and in an octahedron spin–orbit coupling usually leaves such an ion with no moment (J = 0). So the real crystal may well have no moments on Ir, and no order of them. In our tests K₂OsBr₆ and Ba₂YIrO₆ kept their moments even with the coupling, though both are really non-magnetic (Warzanowski et al., doi:10.1103/PhysRevB.108.125120, 2023; and Hammerath et al., arXiv:1707.06027, 2017)."]}, "run_times": {"this_property": ["Our DFT code, r²SCAN single point with band energies, 6 runs (22 atoms, 128 k-points, spin-polarised): from 75 s (bands at 1 k-point) to 2.4 min (bands at 320 k-points) on 16 vCPUs (AMD EPYC), summing to 11 min.", "BoltzTraP2, band interpolation and Boltzmann transport (22 atoms, 8 bands, 632 irreducible k-points): 11 s on 4 vCPUs (AMD EPYC).", "Together these used 2.9 vCPU-hours."]}}